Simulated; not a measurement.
{"formula": "In3V2F9", "space_group": "R-3c", "property": "magnetic ground state among collinear orders", "method": {"name": "r²SCAN+U (U = 1 eV on V)", "program": "dft", "known_error": "On oxides and halides with a U in our tests, it told rightly whether a magnet has a net moment or is an antiferromagnet in 158 of 184, missed measured ordered moments by 0.3 μB on average, and gave an order to 10 of 11 that really have none. Its competing phases and elements may have used any of our builds. Put on one zero, their energies agreed within 0.13 meV per atom in nine of ten, but about one magnetic run in fifty ended in another state."}, "notes": ["The moments are spins alone, and a site's is that within a sphere whose radius is about 0.4 of its atom's shortest bond.", "In our tests on five chlorides and bromides, the gap in r²SCAN with a U was up to 1.5 eV too narrow. We have tested no fluoride, whose gap may be several eV too narrow."], "caution": "Some of these results are doubtful; see the notes after them.", "structure": {"cell": {"a": 10.607, "c": 14.456}, "sites": [["In", "18e", 0.3792, 0, 0.25], ["V", "12c", 0, 0, 0.1514], ["F", "18e", 0.864, 0, 0.25], ["F", "36f", 0.0137, 0.1623, 0.0876]], "relaxed_in": "r²SCAN+U (U = 1 eV on V)", "starting_structure": "a calculated one from the Alexandria database"}, "values": {"magnetic_order": "antiferromagnetic", "kind_of_order_is_decided_in_this_method": true, "net_moment_μB_per_formula_unit": 0.0, "site_moments_μB": {"V": [1.5, -1.5]}, "list_of_orders": [{"order": "the ground state's order (spins opposed in all of the V–V pairs at 2.85 Å, none at 4.38 Å and none at 6.14 Å)", "energy_meV_per_magnetic_atom": -4.5}, {"order": "spins opposed in all of the V–V pairs at 2.85 Å, none at 4.38 Å and 2/3 at 6.14 Å", "energy_meV_per_magnetic_atom": -4.4}, {"order": "spins opposed in all of the V–V pairs at 2.85 Å, all at 4.38 Å and 1/3 at 6.14 Å", "energy_meV_per_magnetic_atom": -4.4}, {"order": "spins opposed in all of the V–V pairs at 2.85 Å, all at 4.38 Å and all at 6.14 Å", "energy_meV_per_magnetic_atom": -4.4}, {"order": "parallel spins", "energy_meV_per_magnetic_atom": 0}]}, "ground_state": {"method": "r²SCAN+U", "program": "dft", "energy_above_hull_meV_per_atom": 103}, "notes_on_the_results": {"notes": ["By their coarse meshes of k-points, the list's energies can be several meV off.", "Spins are opposed in all of the V–V pairs at 2.85 Å. The spins form alternating (001) layers, 2.4 Å apart.", "This is the lowest state found from ten collinear starts. The list's distances and energies, per V, are from rougher runs with fewer k-points, on the structure relaxed from parallel spins. With the two compared states relaxed and with the full k-points, this state lies 4.6 meV per V below parallel spins. The list leaves out further states, from −2.2 up.", "The electrons with a U may settle in several states, and this is the lowest that a search found in this cell."]}}